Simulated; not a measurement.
{"formula": "Rb3TiF7", "space_group": "P4/mbm", "property": "electric field gradients and quadrupole couplings", "method": {"name": "r²SCAN", "program": "dft", "known_error": "In our tests on 74 crystals, 83 quadrupole couplings of various elements lay typically 10% from the measured ones, and within 25% four times in five, though small ones can be far off."}, "notes": ["The gradients are for atoms at rest. Vzz is the tensor's principal value of largest size. A coupling is the size of eQVzz/h, for the isotope's tabulated quadrupole moment Q (Stone, IAEA, INDC(NDS)-0833, 2021). A site's number counts its element's sites in the structure's order.", "The remaining notes are on the crystal's structure and ground state.", "The gap of a halide in r²SCAN is typically 25 to 35% too narrow, by our tests."], "values": {"sites": {"Rb1": {"Vzz_1e21_V_per_m2": -2.85, "asymmetry": 0.0, "isotope": "87Rb", "quadrupole_coupling_size_MHz": 9.21, "highest_NQR_line_MHz": 4.6}, "Rb2": {"Vzz_1e21_V_per_m2": 1.05, "asymmetry": 0.28, "isotope": "87Rb", "quadrupole_coupling_size_MHz": 3.38, "highest_NQR_line_MHz": 1.71}, "Ti": {"Vzz_1e21_V_per_m2": 0.85, "asymmetry": 0.66, "Vzz_axis": "at right angles to c", "isotope": "49Ti", "quadrupole_coupling_size_MHz": 5.08, "highest_NQR_line_MHz": 1.04}, "F1": {"Vzz_1e21_V_per_m2": 0.5, "asymmetry": 0.0}, "F2": {"Vzz_1e21_V_per_m2": 3.35, "asymmetry": 0.17}, "F3": {"Vzz_1e21_V_per_m2": 4.17, "asymmetry": 0.24}}}, "structure": {"cell": {"a": 8.075, "c": 5.949}, "sites": [["Rb", "2a", 0, 0, 0], ["Rb", "4h", 0.1898, 0.6898, 0.5], ["Ti", "2d", 0, 0.5, 0], ["F", "2b", 0, 0, 0.5], ["F", "4g", 0.1636, 0.6636, 0], ["F", "8k", 0.3863, 0.8863, 0.2263]], "relaxed_in": "r²SCAN", "starting_structure": "a measured one from the Crystallography Open Database"}, "ground_state": {"method": "r²SCAN", "program": "dft", "energy_above_hull_meV_per_atom": 7, "magnetic_order": "none"}, "run_times": {"this_property": ["r²SCAN single point with electric field gradients (22 atoms, 175 k-points): 25 s on 4 vCPUs (AMD EPYC)."]}}